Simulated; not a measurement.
{"material": "amorphous Si₀.₈Al₀.₂O₁.₆₃N₀.₁₈ on Si", "family": "amorphous insulators on silicon, germanium and other cubic channels", "design": {"channel": "Si", "host": "Si", "guest": "Al", "share": 0.2, "nitrogen": 0.1}, "what": "one cell of amorphous Si₀.₈Al₀.₂O₁.₆₃N₀.₁₈", "formula": "Al8N8O68Si34", "method": "Quenched from the melt with the learned potential PET-MAD, which also gave the vibrations, and relaxed with its cell in r²SCAN (our DFT code). The gap with vibrations is from one snapshot, so its difference from the gap at rest is noisy. A gap is at Γ. It passes over one filled level for every 20 anions, and up to as many empty ones that are spread over fewer than ten atoms. The optical permittivity is from r²SCAN in VASP.", "check_against_measurements": {"summary": "This method failed its check, against internal photoemission from one group on 12 channels and photoemission from seven groups on silicon. Between channels, a change in the insulator's conduction edge over the channel's valence edge was 0.68 eV off (root mean square), where 0.5 was allowed and predicting no change gives 0.70. A change of insulator was 0.69 eV off for electrons, against 0.64, and 0.87 for holes, against 0.92. Without silica, both were about twice as far off as predicting no change. Against internal photoemission, the conduction edges of insulators other than silica lay 0.5 eV too low on silicon, on average, and 0.5 eV too high on germanium. Barriers for holes were 0.7 eV too high on average, and Al₂O₃'s and HfO₂'s on silicon 0.9 to 2.3 eV too high. Nine of the alloy channels weren't compared, SiGe among them. The channel's gap, which the barrier for electrons subtracts, is unchecked, as are the density, the permittivity and the bonds.", "properties": {}}, "caveats": ["By our own rule, a cell is partly crystallised if its cations' strongest Bragg peak is over half a perfect crystal's. Glassy ones have 0.15 to 0.4 of it, and some lie between.", "The hybrid's gaps of these glasses can miss those of real films by about 2 eV either way. Silica's is 9.9 eV against a measured 8.9 (Afanas'ev and Stesmans, 2000)."], "quench_ps": 13.8, "partly_crystallised": false, "density_g_cm3": 2.457, "optical_permittivity_zz": 2.375, "gap_ev": {"r2scan": 5.138, "hse06": 6.115, "dielectric_dependent_pbe0": 8.502, "dielectric_dependent_pbe0_with_vibrations": 8.473}, "cations": {"Al": {"anions_around": 4.125, "median_bond_angstrom": 1.808}, "Si": {"anions_around": 4.0, "median_bond_angstrom": 1.627}}, "largest_force_left_ev_angstrom": 0.021, "structure_from_learned_potential": {"lattice_angstrom": [[11.725, 0.0, 0.0], [0.0, 11.725, 0.0], [0.0, 0.0, 11.725]], "sites_fractional": [["O", 0.6029, 0.9652, 0.6044], ["Si", 0.0426, 0.2062, 0.0712], ["Si", 0.0965, 0.8731, 0.4653], ["Al", 0.9021, 0.8754, 0.8479], ["O", 0.167, 0.6625, 0.989], ["O", 0.7362, 0.193, 0.1238], ["O", 0.4126, 0.4446, 0.7549], ["O", 0.4507, 0.0311, 0.4356], ["O", 0.592, 0.691, 0.745], ["Si", 0.8454, 0.7888, 0.4566], ["N", 0.7102, 0.6376, 0.9312], ["Si", 0.8642, 0.3776, 0.4602], ["O", 0.9566, 0.2555, 0.8265], ["N", 0.3271, 0.16, 0.2843], ["Si", 0.6446, 0.2899, 0.0815], ["Si", 0.3156, 0.9111, 0.7875], ["O", 0.5251, 0.029, 0.2258], ["Si", 0.8728, 0.5944, 0.6024], ["N", 0.9455, 0.5588, 0.01], ["Si", 0.44, 0.1399, 0.8194], ["O", 0.1007, 0.566, 0.3868], ["O", 0.8759, 0.4617, 0.5683], ["O", 0.24, 0.4583, 0.8871], ["O", 0.3386, 0.9253, 0.2609], ["O", 0.0898, 0.9743, 0.5544], ["O", 0.4104, 0.6152, 0.6019], ["Si", 0.7333, 0.2039, 0.6024], ["O", 0.079, 0.4713, 0.1932], ["Si", 0.9702, 0.4634, 0.1134], ["N", 0.4302, 0.4117, 0.5278], ["O", 0.3129, 0.5992, 0.3932], ["O", 0.4057, 0.8388, 0.7155], ["Si", 0.2488, 0.7105, 0.8924], ["O", 0.5594, 0.6772, 0.1163], ["O", 0.1181, 0.2207, 0.1823], ["O", 0.9233, 0.7262, 0.8875], ["O", 0.9788, 0.8109, 0.4457], ["O", 0.1162, 0.1788, 0.9564], ["Si", 0.1984, 0.6642, 0.3774], ["Si", 0.0812, 0.2017, 0.8221], ["O", 0.9815, 0.338, 0.0387], ["O", 0.9947, 0.9257, 0.9539], ["Si", 0.1668, 0.4332, 0.7702], ["Si", 0.0937, 0.4384, 0.3287], ["Si", 0.0208, 0.9587, 0.0829], ["O", 0.8643, 0.4511, 0.1948], ["Al", 0.6493, 0.9676, 0.8936], ["Al", 0.4872, 0.2757, 0.5787], ["Si", 0.082, 0.9677, 0.6914], ["O", 0.6587, 0.3068, 0.9443], ["O", 0.3709, 0.635, 0.8574], ["O", 0.757, 0.4141, 0.3781], ["O", 0.1624, 0.2966, 0.7593], ["Al", 0.439, 0.5527, 0.4478], ["O", 0.9701, 0.8984, 0.722], ["O", 0.5271, 0.6198, 0.3535], ["Si", 0.742, 0.4674, 0.2516], ["Al", 0.4526, 0.7027, 0.7192], ["O", 0.2056, 0.3584, 0.3278], ["O", 0.706, 0.2793, 0.7172], ["O", 0.7509, 0.9102, 0.7828], ["O", 0.1573, 0.6879, 0.7848], ["Al", 0.9456, 0.3884, 0.8887], ["Si", 0.2463, 0.2589, 0.2331], ["O", 0.7873, 0.0811, 0.6406], ["Si", 0.8276, 0.8393, 0.194], ["Si", 0.8431, 0.6603, 0.9869], ["N", 0.7841, 0.7557, 0.0858], ["O", 0.9841, 0.3765, 0.389], ["O", 0.6232, 0.475, 0.7858], ["O", 0.7647, 0.0216, 0.9729], ["O", 0.2937, 0.8385, 0.906], ["O", 0.8307, 0.2578, 0.5192], ["Si", 0.402, 0.0465, 0.3001], ["O", 0.1747, 0.7488, 0.4995], ["Si", 0.5757, 0.048, 0.493], ["Si", 0.6822, 0.6014, 0.7924], ["N", 0.9497, 0.0932, 0.0994], ["O", 0.667, 0.0017, 0.3951], ["O", 0.392, 0.2241, 0.9205], ["O", 0.4387, 0.4347, 0.9834], ["O", 0.9563, 0.8754, 0.1742], ["Si", 0.2079, 0.8885, 0.2451], ["O", 0.5967, 0.8482, 0.966], ["Si", 0.3597, 0.4831, 0.6324], ["Al", 0.1413, 0.6467, 0.6357], ["O", 0.8069, 0.8064, 0.325], ["Si", 0.373, 0.4898, 0.878], ["N", 0.6059, 0.1858, 0.5308], ["Si", 0.6995, 0.3658, 0.8251], ["O", 0.0877, 0.091, 0.7461], ["O", 0.1965, 0.8998, 0.7209], ["O", 0.7942, 0.8687, 0.5551], ["O", 0.1387, 0.9376, 0.3539], ["Si", 0.5954, 0.6781, 0.2524], ["O", 0.7513, 0.9691, 0.1878], ["O", 0.1934, 0.7494, 0.2681], ["Si", 0.6463, 0.7345, 0.0226], ["O", 0.818, 0.6596, 0.4922], ["O", 0.0438, 0.4854, 0.8192], ["O", 0.3422, 0.0415, 0.8107], ["O", 0.5149, 0.2524, 0.1012], ["Si", 0.8035, 0.079, 0.0891], ["O", 0.6583, 0.3991, 0.1657], ["O", 0.9972, 0.6419, 0.628], ["Al", 0.0481, 0.6258, 0.9003], ["O", 0.5575, 0.0736, 0.8501], ["O", 0.7941, 0.6135, 0.7129], ["Si", 0.7357, 0.9529, 0.6462], ["O", 0.6029, 0.8177, 0.2712], ["O", 0.8141, 0.4301, 0.8567], ["O", 0.1516, 0.9413, 0.1279], ["Si", 0.628, 0.9536, 0.2727], ["O", 0.7123, 0.6013, 0.2543], ["O", 0.4413, 0.2122, 0.7025], ["Si", 0.407, 0.3036, 0.0321], ["O", 0.301, 0.3193, 0.1167], ["N", 0.2156, 0.5043, 0.6524]]}, "structure_after_r2scan": {"lattice_angstrom": [[12.16, 0.28, 0.044], [0.28, 11.64, 0.166], [0.044, 0.166, 11.33]], "sites_fractional": [["O", 0.6061, 0.9616, 0.6058], ["Si", 0.0395, 0.1999, 0.0599], ["Si", 0.1092, 0.8642, 0.4711], ["Al", 0.9061, 0.8795, 0.8408], ["O", 0.1597, 0.6504, 0.9906], ["O", 0.7385, 0.1997, 0.1318], ["O", 0.4158, 0.4373, 0.7547], ["O", 0.458, 0.0241, 0.4342], ["O", 0.5733, 0.7056, 0.743], ["Si", 0.8609, 0.7946, 0.4587], ["N", 0.7113, 0.6526, 0.9226], ["Si", 0.8644, 0.3775, 0.4721], ["O", 0.9541, 0.2754, 0.8031], ["N", 0.3196, 0.1434, 0.2827], ["Si", 0.6435, 0.2977, 0.0908], ["Si", 0.3086, 0.9123, 0.8176], ["O", 0.5215, 0.0199, 0.2167], ["Si", 0.8777, 0.5942, 0.607], ["N", 0.9383, 0.5539, 0.0016], ["Si", 0.4475, 0.1353, 0.8252], ["O", 0.1061, 0.5557, 0.3814], ["O", 0.8774, 0.4583, 0.5841], ["O", 0.2451, 0.4418, 0.8898], ["O", 0.3404, 0.9129, 0.2582], ["O", 0.1452, 0.9361, 0.5786], ["O", 0.4056, 0.6147, 0.5967], ["Si", 0.725, 0.2055, 0.6033], ["O", 0.0624, 0.4617, 0.1917], ["Si", 0.9589, 0.454, 0.1095], ["N", 0.4293, 0.4105, 0.5225], ["O", 0.3148, 0.5867, 0.3764], ["O", 0.3608, 0.8319, 0.7155], ["Si", 0.2423, 0.7039, 0.8965], ["O", 0.5671, 0.6888, 0.1151], ["O", 0.1242, 0.2128, 0.1634], ["O", 0.9239, 0.7281, 0.8793], ["O", 0.9836, 0.8373, 0.4608], ["O", 0.0975, 0.1645, 0.9353], ["Si", 0.1997, 0.6502, 0.3669], ["Si", 0.0687, 0.2058, 0.7976], ["O", 0.9773, 0.3331, 0.0297], ["O", 0.9911, 0.9257, 0.9505], ["Si", 0.1716, 0.4264, 0.7717], ["Si", 0.0868, 0.428, 0.3301], ["Si", 0.02, 0.9572, 0.0816], ["O", 0.8529, 0.4368, 0.1871], ["Al", 0.6627, 0.9827, 0.8954], ["Al", 0.4825, 0.2724, 0.5794], ["Si", 0.0881, 0.974, 0.701], ["O", 0.658, 0.323, 0.9502], ["O", 0.3597, 0.6256, 0.8553], ["O", 0.7609, 0.4225, 0.3898], ["O", 0.1628, 0.2921, 0.7511], ["Al", 0.4384, 0.5517, 0.4407], ["O", 0.9779, 0.9061, 0.7144], ["O", 0.528, 0.6254, 0.3545], ["Si", 0.7407, 0.468, 0.2562], ["Al", 0.4368, 0.7051, 0.7152], ["O", 0.192, 0.3399, 0.3275], ["O", 0.6961, 0.2865, 0.717], ["O", 0.758, 0.9086, 0.787], ["O", 0.1561, 0.6986, 0.7815], ["Al", 0.9413, 0.4011, 0.8782], ["Si", 0.2409, 0.2464, 0.2287], ["O", 0.7784, 0.0794, 0.6425], ["Si", 0.8325, 0.8413, 0.1896], ["Si", 0.8411, 0.6635, 0.9774], ["N", 0.7881, 0.7585, 0.0826], ["O", 0.9806, 0.3752, 0.3982], ["O", 0.6221, 0.4905, 0.7804], ["O", 0.7734, 0.0409, 0.9662], ["O", 0.2957, 0.8217, 0.9311], ["O", 0.8256, 0.2561, 0.5248], ["Si", 0.4026, 0.0329, 0.2965], ["O", 0.1704, 0.7281, 0.4942], ["Si", 0.5766, 0.0491, 0.4912], ["Si", 0.6729, 0.618, 0.7833], ["N", 0.9493, 0.0939, 0.1023], ["O", 0.6678, 0.0111, 0.3886], ["O", 0.4017, 0.2221, 0.9277], ["O", 0.4372, 0.4333, 0.9911], ["O", 0.9578, 0.8707, 0.1724], ["Si", 0.2123, 0.8857, 0.2417], ["O", 0.6064, 0.8698, 0.9741], ["Si", 0.3599, 0.4817, 0.63], ["Al", 0.1373, 0.6407, 0.6363], ["O", 0.8179, 0.8128, 0.3263], ["Si", 0.3697, 0.4813, 0.8794], ["N", 0.6027, 0.1869, 0.5303], ["Si", 0.6975, 0.3777, 0.8234], ["O", 0.0621, 0.11, 0.7009], ["O", 0.1818, 0.9505, 0.7974], ["O", 0.7941, 0.8624, 0.5589], ["O", 0.1467, 0.9337, 0.3563], ["Si", 0.6009, 0.6832, 0.255], ["O", 0.7531, 0.9721, 0.182], ["O", 0.1929, 0.7457, 0.2597], ["Si", 0.6528, 0.7473, 0.0219], ["O", 0.8506, 0.6591, 0.4815], ["O", 0.0531, 0.4854, 0.8216], ["O", 0.3746, 0.0227, 0.8421], ["O", 0.5214, 0.2542, 0.113], ["Si", 0.808, 0.0874, 0.0896], ["O", 0.6508, 0.4039, 0.1804], ["O", 0.9968, 0.633, 0.6445], ["Al", 0.0463, 0.6258, 0.8985], ["O", 0.5735, 0.0899, 0.8443], ["O", 0.7802, 0.6304, 0.698], ["Si", 0.7347, 0.9507, 0.6467], ["O", 0.6174, 0.8196, 0.2783], ["O", 0.8092, 0.4372, 0.8494], ["O", 0.1481, 0.9414, 0.1245], ["Si", 0.6312, 0.9565, 0.2676], ["O", 0.7155, 0.6044, 0.257], ["O", 0.4278, 0.2001, 0.6987], ["Si", 0.4126, 0.3005, 0.0416], ["O", 0.3047, 0.317, 0.1219], ["N", 0.2202, 0.5028, 0.6532]]}, "run_times": ["r²SCAN and HSE06 on the channel's crystal in our DFT code (8 atoms): 26 s on 16 vCPUs (Intel Xeon).", "melt, quench and vibrations of the glass with PET-MAD, 6 runs (118 atoms): 1,769 to 3,896 s each on 4 vCPUs (AMD EPYC).", "r²SCAN relaxation of the glass in our DFT code, 6 runs (118 atoms): 90 to 330 s each on 16 vCPUs (AMD EPYC, Intel Xeon).", "levels of the glass in our DFT code, once with HSE06 and twice with dielectric-dependent PBE0, 6 runs (118 atoms): 316 to 517 s each on 16 vCPUs (AMD EPYC, Intel Xeon).", "melt and quench of the insulator on the channel with PET-MAD, 10 runs (230 atoms): 725 to 2,435 s each on 16 vCPUs (AMD EPYC, Intel Xeon).", "r²SCAN relaxation of the stack in our DFT code, 10 runs (230 atoms): 110 to 191 s each on 16 vCPUs (AMD EPYC, Intel Xeon)."]}